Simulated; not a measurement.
{"formula": "ScIr3", "space_group": "I4/mmm", "property": "optical response and colour of a metal", "method": {"name": "r²SCAN", "program": "dft", "known_error": "In our tests on 21 metals, its reflectance near 633 nm missed the measured one by 4 percentage points in the median, but by 19 to 28 in copper, TiN and AuAl₂, and in an earlier test by 38 in VN."}, "notes": ["The spectrum is that of independent particles, without local fields or spin–orbit coupling. The free electrons' damping isn't calculated, but taken as 0.1 eV. The transitions between bands are smeared by 0.1 eV, and their lifetimes, which would smooth peaks and dips, are left out.", "A reflectance is a flat surface's at normal incidence, and the colour is that of its mirror reflection in daylight. They and ε are means over polarisations. The film is free-standing and has that mean ε, and the sunlight is AM1.5G. The sphere is far smaller than the wavelength, and a value for a range is a mean over photon energy. The dip is the lowest clear local minimum from 390 to 750 nm, and its place is only rough.", "The lowest plasmon is taken as the first energy at which ε₁ rises through zero with an ε₂ under 2, or under 5 if that zero is sharp. The strongest peak of energy loss can lie far higher. Over 8 eV ε₁ often grazes zero, so the plasmon can be many eV wide, and another zero could have counted. Its energy hasn't been tested against measurement."], "caution": "The crystal's structure or ground state is in some doubt; see the notes after the results.", "values": {"unscreened_plasma_energy_of_free_electrons_eV": 4.71, "least_unscreened_plasma_energy_over_polarisations_eV": 3.15, "polarisation_of_plasmon_and_onset": "across c", "lowest_plasmon_eV": 13.2, "interband_onset_eV": null, "reflectance_percent": {"450 nm": 56, "550 nm": 59, "633 nm": 64, "650 nm": 64}, "permittivity_at_633_nm": {"ε1": -6.2, "ε2": 30}, "dip_in_reflectance": {"wavelength_nm": 410, "reflectance_percent": 51}, "interband_ε2": {"0.5 eV": 109, "0.75 eV": 69, "1 eV": 55, "1.25 eV": 43, "1.5 eV": 41, "2 eV": 29, "3 eV": 18, "5 eV": 11}, "plasmonic_quality_−ε1/ε2_at_633_nm": 0.2, "colour_CIELAB": {"L*": 82, "a*": 1, "b*": 3, "C*": 4}, "sunlight_absorbed_by_an_opaque_piece_percent": 34, "daylight_through_a_10_nm_film_percent": 16, "width_of_hyperbolic_range_eV": 0.0, "absorption_of_a_small_sphere_in_water_um2_per_um3": {"400 to 700 nm": 11, "700 to 1350 nm": 3.4}, "mean_interband_ε2_from_800_to_2500_nm": 59}, "structure": {"cell": {"a": 3.908, "c": 15.793}, "sites": [["Sc", "4e", 0, 0, 0.1195], ["Ir", "4c", 0, 0.5, 0], ["Ir", "4d", 0, 0.5, 0.25], ["Ir", "4e", 0, 0, 0.3726]], "relaxed_in": "r²SCAN", "starting_structure": "a calculated one from the Alexandria database"}, "ground_state": {"method": "r²SCAN", "program": "dft", "energy_above_hull_meV_per_atom": 32, "magnetic_order": "none"}, "notes_on_the_results": {"notes": ["The free electrons' plasma energy is 4.71 eV (5.3 across c and 3.2 along c). The plasmon is given for light polarised across c, where the crystal conducts best. That polarisation's ε₁ first rises through zero at 2.80 eV, but with an ε₂ of 17 that is too damped to count as a plasmon. The lowest zero that is sharp, or has little loss, is the plasmon at 13.20 eV.", "Up to 8 eV, the mean ε₂ of the transitions between bands has a local peak of 21 at 3.8 eV. For light polarised across c, the ε₂ of the transitions between bands is already over 1 at 0.3 eV, the lowest energy that is looked at, so no onset is given. A clear window, in which it stays under 1 just above the plasmon, is looked for only where the plasmon lies under 5 eV.", "At 633 nm, depending on the polarisation, it reflects 61% across c and 68% along c, a contrast of 7 points.", "The absorption of a small sphere of it in water has no strong, clear peak between 0.5 and 5 eV, but rises to 41 μm² per μm³ by 5 eV. The sphere's plasmon needs ε₁ near −3.5 and a small ε₂.", "From 2.80 eV to 3.55 eV, ε₁ is negative for one polarisation and positive for another, and that is the widest of several such stretches. But to count as hyperbolic it has to be larger in size than ε₂ in both, and no such range is 0.05 eV wide. Within that stretch it comes nearest at 3.26 eV, where ε is 3.4 + 21i across c and −3.1 + 19i along c.", "The remaining notes are on the crystal's structure and ground state.", "Another structure of this formula, one from the Materials Project in space group Pm-3m, lies 25 meV per atom below the crystal."]}, "run_times": {"this_property": ["r²SCAN single point with independent-particle optics (8 atoms, 512 k-points, 142 bands, k·p interpolation between the k-points): 2.0 min on 4 vCPUs (Intel Xeon)."]}}